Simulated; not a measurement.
{"formula": "Rb3Tl2AgBr6", "space_group": "C2/m", "property": "orbital make-up of the electronic states", "method": {"name": "r²SCAN+rVV10, with Löwdin's projections of the states", "program": "our DFT code", "known_error": "In our tests on 61 crystals, our DFT code and VASP agreed within 0.05 eV on a centre and 1 point on a share nine times in ten, but another choice of orbitals often changes a share by 10 to 60% of itself, and typically moves a centre by 0.1 eV, or by 0.3 for an early metal's d and 0.7 for a metal's p."}, "notes": ["Our DFT code projects the states on free atoms' orbitals, made orthogonal by Löwdin's method, and our own script averages over energy, so counts and shares are approximate.", "A shell's centre is the mean energy of the middle 80% of its filled states, over all its element's atoms, and its marks are the means around their 10% and 90% points. Its count includes its share of the bonds, so a formally empty shell has one too.", "Energies are from the valence-band top, and states are counted down to −12 eV, or −17 for Rb 4p, Tl 6s, Tl 6p and Br 4p. A shell may have gaps between its marks, so its centre is a mean and needn't be a level. Weight in a distant band can pull a mark far out, and the centre too.", "The shares of the highest filled and the lowest empty state are means over any states that are degenerate with them. Those within 0.3 eV can differ, since a flatter band nearby can outweigh that state.", "The rest of the states lies in shells that aren't named, such as most elements' outer s, or in no orbital, as between the atoms. Most metals' empty p shells aren't projected on, so their neighbours' counts and shares take in part of that weight.", "These states are calculated without spin–orbit coupling, which would split Br 4p, Rb 4p and Tl 6p.", "The remaining notes are on the crystal's structure and ground state.", "r²SCAN+rVV10 puts Cu's and Ag's filled d levels too high, so such a compound's gap is typically 1 to 2 eV too narrow, and can close.", "With spin–orbit coupling a gap in r²SCAN+rVV10 is usually too narrow, so it needn't be nearer the real one than the gap without."], "structure": {"cell": {"a": 8.141, "b": 14.033, "c": 7.897, "beta": 110.19}, "sites": [["Rb", "2a", 0, 0, 0], ["Rb", "4g", 0, 0.3239, 0], ["Tl", "4h", 0, 0.163, 0.5], ["Ag", "2d", 0, 0.5, 0.5], ["Br", "4i", 0.2729, 0, 0.7326], ["Br", "8j", 0.2252, 0.3473, 0.7217]], "relaxed_in": "r²SCAN+rVV10", "starting_structure": "a calculated one from the Alexandria database"}, "values": {"filled_shells": {"Rb 4p": {"electrons_per_atom": 6.0, "centre_eV": -9.68, "lower_mark_eV": -9.8, "upper_mark_eV": -9.6}, "Tl 6s": {"electrons_per_atom": 2.0, "centre_eV": -3.32, "lower_mark_eV": -4.3, "upper_mark_eV": -0.1}, "Tl 6p": {"electrons_per_atom": 0.9, "centre_eV": null, "lower_mark_eV": null, "upper_mark_eV": -1.2}, "Ag 4d": {"electrons_per_atom": 10.0, "centre_eV": -1.51, "lower_mark_eV": -2.4, "upper_mark_eV": -0.1}, "Br 4p": {"electrons_per_atom": 5.6, "centre_eV": -1.45, "lower_mark_eV": -2.6, "upper_mark_eV": -0.3}}, "shares_within_0.3_eV_of_the_valence_band_top_percent": {"Br 4p": 61, "Ag 4d": 23, "Tl 6s": 13, "the rest": 2}, "shares_within_0.3_eV_of_the_conduction_band_bottom_percent": {"Tl 6p": 57, "Br 4p": 7, "Tl 6s": 1, "the rest": 35}, "shares_of_the_highest_filled_state_percent": {"Br 4p": 62, "Ag 4d": 23, "Tl 6s": 13, "the rest": 2}, "shares_of_the_lowest_empty_state_percent": {"Tl 6p": 58, "Br 4p": 6, "the rest": 36}}, "ground_state": {"method": "r²SCAN+rVV10", "program": "our DFT code", "energy_above_hull_meV_per_atom": 54, "magnetic_order": "none"}, "notes_on_the_results": {"notes": ["Part of Tl 6p lies far down, among the s bands, which pull its lower mark down to −13.7 eV, and can pull its centre too, which comes out at −3.72 eV, so neither is given as a value.", "The highest energy at which Rb 4p holds most of the states is −9.54 eV, and the next band begins 5.15 eV above that."]}, "run_times": {"this_property": ["Our DFT code, r²SCAN+rVV10 single point with density of states (12 atoms, 4×4×4 k-mesh, 648-point k-mesh for the density of states): 82 s on 16 vCPUs (Intel Xeon)."]}}